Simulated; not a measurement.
{"formula": "SrNiOsO6", "space_group": "P312", "property": "magnetic ordering temperature, exchange couplings and magnons", "method": {"name": "r²SCAN+U (U = 2.4 eV on Ni) fit to collinear orders' energies, with a classical Monte Carlo", "program": "The DFT code and UppASD 6.0.2", "known_error": "On oxides and fluorides with a U it was mostly too low, and came within a quarter of the measured ordering temperature for 7 of 9 in our first test but only 1 of 11 in a second, where it gave 0.1 to 2 times the measured one, and it was far too high for a ferromagnetic iodide."}, "notes": ["These values belong to the calculated collinear order, which may well not be the real one, and another order would have others.", "The couplings are from the energies of collinear orders, with the relaxed crystal held. 16 runs were made, in cells of up to 36 atoms. The k-meshes have 36 to 90 points.", "The Curie–Weiss temperature is much rougher than an ordering temperature, and can have the wrong sign where couplings compete.", "With the same couplings, quantum spins S would have mean-field and Curie–Weiss temperatures (S + 1)/S times as large as these classical ones.", "With a U the couplings and magnons may still be too strong. Classical spins order too low, which can hide that in the temperature.", "The values leave out spin–orbit coupling.", "The remaining notes are on the crystal's structure and ground state.", "In our tests on oxides of divalent Mn or Ni, the gap in r²SCAN with a U was mostly too narrow, by up to 1.8 eV.", "r²SCAN+U can choose the wrong magnetic order, or give one to a crystal that really has none."], "caution": "Some of these results are doubtful; see the notes after them.", "values": {"curie_temperature_K": null}, "structure": {"cell": {"a": 5.195, "c": 5.232}, "sites": [["Sr", "1a", 0, 0, 0], ["Ni", "1d", "1/3", "2/3", 0.5], ["Os", "1f", "2/3", "1/3", 0.5], ["O", "6l", 0.3937, 0.024, 0.7016]], "relaxed_in": "r²SCAN+U (U = 2.4 eV on Ni)", "starting_structure": "a calculated one from the Alexandria database"}, "ground_state": {"method": "r²SCAN+U", "program": "dft", "energy_above_hull_meV_per_atom": 29, "magnetic_order": "ferromagnetic", "kind_of_order_is_decided_in_this_method": false}, "notes_on_the_results": {"notes": ["The fit is too poor for any of the figures below to be given as a value. Such a misfit comes from couplings of more than two spins, from orbitals that are filled differently in different orders, or from longer couplings than could be fitted.", "They are fitted to E = −Σ J e·e over pairs of unit vectors, so a positive J favours parallel spins. There are 5 couplings, out to 9.0 Å, which take in those of longer bonds. Of the couplings, 4 are too small to tell from none, and taken as none. The fit misses the energies by 0.09 meV per spin, where those energies span 1.3 meV per spin. The spins are Ni 2.0 μB, by the orders' net moments.", "The chief couplings in meV, each with the first atom's number of such neighbours: Ni–Ni +0.27 (6 at 5.20 Å).", "All of one atom's couplings add up to: Ni +1.59 meV.", "In the model this order is stable against every small turn, so no spiral, canting or other order lies lower.", "In a classical Monte Carlo (UppASD) it orders at 2.9 K, against 6.2 K in mean field. In one direction its order has next to no stiffness, since its layers or chains are hardly coupled or since couplings cancel, and a lone layer or chain of such spins never quite orders. So the Monte Carlo's figure is only an estimate: the temperature at which the order spreads across the finite sample that was simulated, or across one of its layers. Whether and where the real crystal orders would depend on its anisotropy and on quantum fluctuations, which are left out. The Curie–Weiss temperature is +6.2 K for these classical spins.", "Magnons, by UppASD's linear spin-wave theory without anisotropy: their band is 2.4 meV wide, and some spins twist almost freely, at least in one direction, so no stiffness is given for the long waves.", "The remaining notes are on the crystal's structure and ground state.", "The magnetic order is undecided, since the lowest states are too close to rank with confidence.", "The gap depends on the order: in r²SCAN+U and on the same k-points, another state, with opposed spins and no net moment, has a gap that is 0.10 eV wider."]}, "run_times": {"this_property": ["r²SCAN+U single point, 14 runs (spin-polarised): from 19 s (18 atoms, 72 k-points) to 80 s (36 atoms, 45 k-points) on 16 vCPUs, summing to 10 min.", "r²SCAN+U single point, 2 runs (18 atoms, 75 k-points, spin-polarised): 22 to 35 s each on 4 vCPUs (Intel Xeon).", "UppASD, classical Heisenberg Monte Carlo temperature scan with the model's ground state and spin waves (1 spin and 3 couplings per cell, supercells of some thousands of spins): 19 s on 16 vCPUs (AMD EPYC).", "Together these used 2.8 vCPU-hours."]}}